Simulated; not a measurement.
{"formula": "K2BeF4", "space_group": "Pnma", "property": "effective masses", "method": {"name": "r²SCAN without spin–orbit coupling or phonons, as the bare bands' conductivity masses, averaged over each edge's carriers at 300 K", "program": "The DFT code and BoltzTraP2 26.3.1", "known_error": "We have no test on bands as narrow as its holes', whose masses depend strongly on the functional, and whose real carriers often hop as small polarons, while in our tests the electrons' masses of 12 semiconductors were 8% off HSE06's."}, "notes": ["A carrier's mass is the harmonic mean over directions.", "The distance to the next band is the least at one k-point, among the states within 0.1 eV of the edge.", "A density-of-states mass gives the effective density of states at 300 K, and can lie under the conductivity mass where a band isn't parabolic.", "The remaining notes are on the crystal's structure and ground state.", "The gap of a halide in r²SCAN is typically 25 to 35% too narrow, by our tests."], "caution": "The crystal's structure or ground state is in some doubt; see the notes after the results.", "structure": {"cell": {"a": 7.286, "b": 5.614, "c": 9.802}, "sites": [["K", "4c", 0.0143, 0.25, 0.1906], ["K", "4c", 0.3424, 0.25, 0.9075], ["Be", "4c", 0.2656, 0.25, 0.5799], ["F", "4c", 0.1919, 0.25, 0.4307], ["F", "4c", 0.4772, 0.25, 0.5856], ["F", "8d", 0.1893, 0.0252, 0.6517]], "relaxed_in": "r²SCAN", "starting_structure": "a measured one from the Crystallography Open Database"}, "values": {"electron_mass_mₑ": 0.57, "electron_masses_by_direction_mₑ": {"along b": 0.56, "along c": 0.56, "along a": 0.59}, "electron_density_of_states_mass_mₑ": 0.57, "effective_density_of_conduction_states_at_300_K_per_cm3": 1.1e+19, "conduction_bottom_at": "Γ", "distance_to_the_next_conduction_band_eV": 1.44, "hole_mass_mₑ": 15, "hole_masses_by_direction_mₑ": {"along a": 13, "along b": 13, "along c": 21}, "hole_density_of_states_mass_mₑ": 11, "effective_density_of_valence_states_at_300_K_per_cm3": 8.8e+20, "valence_top_at": "Γ", "distance_to_the_next_valence_band_eV": 0.0}, "ground_state": {"method": "r²SCAN", "program": "dft", "energy_above_hull_meV_per_atom": 0, "magnetic_order": "none"}, "notes_on_the_results": {"notes": ["The remaining notes are on the crystal's structure and ground state.", "Learned potentials relaxed some other structures of this formula and put them higher, and DFT didn't calculate them, so one may still be lower."]}, "run_times": {"this_property": ["r²SCAN single point with band energies, 5 runs (28 atoms, 24 k-points): from 10 s (bands at 30 k-points) to 36 s (bands at 320 k-points) on 16 vCPUs (AMD EPYC), summing to 97 s.", "BoltzTraP2, band interpolation and Boltzmann transport (28 atoms, 17 bands, 197 irreducible k-points): 7 s on 4 vCPUs (AMD EPYC).", "Together these used 26 vCPU-minutes."]}}